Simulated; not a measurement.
{"formula": "TmCuGe", "space_group": "P6_3/mmc", "property": "optical response and colour of a metal", "method": {"name": "r²SCAN", "program": "our DFT code", "known_error": "In our tests on 21 metals, its reflectance near 633 nm missed the measured one by 4 percentage points in the median, but by 19 to 28 in copper, TiN and AuAl₂, and in an earlier test by 38 in VN."}, "notes": ["The spectrum is that of independent particles, without local fields or spin–orbit coupling. The free electrons' damping isn't calculated, but taken as 0.1 eV. The transitions between bands are smeared by 0.1 eV, and their lifetimes, which would smooth peaks and dips, are left out.", "A reflectance is a flat surface's at normal incidence, and the colour is that of its mirror reflection in daylight. They and ε are means over polarisations. The film is free-standing and has that mean ε, and the sunlight is AM1.5G. The sphere is far smaller than the wavelength, and a value for a range is a mean over photon energy. The dip is the lowest clear local minimum from 390 to 750 nm, and its place is only rough.", "r²SCAN puts the filled d bands of Cu too high, so any transitions from them begin too low, in a true metal by some tenths of an eV. The 4f electrons of Tm are held in the core, so every transition from or to them is missing.", "The lowest plasmon is taken as the first energy at which ε₁ rises through zero with an ε₂ under 2, or under 5 if that zero is sharp. The strongest peak of energy loss can lie far higher. Over 8 eV ε₁ often grazes zero, so the plasmon can be many eV wide, and another zero could have counted. Its energy hasn't been tested against measurement.", "The remaining notes are on the crystal's structure and ground state.", "A real form can lie above another if it is made at high pressure or temperature. DFT can also misrank two forms, as r²SCAN puts rutile above anatase, and hcp Co above bcc.", "Tm is calculated as trivalent, with its 4f electrons held in the core, so their moment and levels are left out. Its PAW file is pslibrary's, regenerated with an added f projector that was set by agreement with VASP."], "caution": "The crystal's structure or ground state is in some doubt; see the notes after the results.", "structure": {"cell": {"a": 4.153, "c": 7.331}, "sites": [["Tm", "2a", 0, 0, 0], ["Cu", "2c", "1/3", "2/3", 0.25], ["Ge", "2d", "1/3", "2/3", 0.75]], "relaxed_in": "r²SCAN", "starting_structure": "a calculated one from the Materials Project"}, "values": {"unscreened_plasma_energy_of_free_electrons_eV": 2.96, "least_unscreened_plasma_energy_over_polarisations_eV": 1.98, "polarisation_of_plasmon_and_onset": "across c", "lowest_plasmon_eV": 15.27, "interband_onset_eV": null, "reflectance_percent": {"450 nm": 40, "550 nm": 56, "633 nm": 62, "650 nm": 61}, "permittivity_at_633_nm": {"ε1": -4.2, "ε2": 26}, "dip_in_reflectance": {"wavelength_nm": 720, "reflectance_percent": 56}, "interband_ε2": {"0.5 eV": 8.3, "0.75 eV": 7.4, "1 eV": 47, "1.25 eV": 40, "1.5 eV": 24, "2 eV": 24, "3 eV": 8.0, "5 eV": 11}, "plasmonic_quality_−ε1/ε2_at_633_nm": 0.16, "colour_CIELAB": {"L*": 79, "a*": 1, "b*": 17, "C*": 17}, "sunlight_absorbed_by_an_opaque_piece_percent": 46, "daylight_through_a_10_nm_film_percent": 29, "width_of_hyperbolic_range_eV": 0.21, "absorption_of_a_small_sphere_in_water_um2_per_um3": {"400 to 700 nm": 21, "700 to 1350 nm": 3.8}, "mean_interband_ε2_from_800_to_2500_nm": 27}, "ground_state": {"method": "r²SCAN", "program": "our DFT code", "energy_above_hull_meV_per_atom": 12, "magnetic_order_without_4f_moments": "none"}, "notes_on_the_results": {"notes": ["The free electrons' plasma energy is 2.96 eV (3.3 across c and 2.0 along c). The plasmon is given for light polarised across c, where the crystal conducts best. That polarisation's ε₁ first rises through zero at 0.66 eV, but with an ε₂ of 8.0 that is too damped to count as a plasmon. The lowest zero that is sharp, or has little loss, is the plasmon at 15.27 eV.", "Up to 8 eV, the mean ε₂ of the transitions between bands has local peaks of 57 at 1.1 eV and 12 at 4.7 eV. For light polarised across c, the ε₂ of the transitions between bands is already over 1 at 0.3 eV, the lowest energy that is looked at, so no onset is given. A clear window, in which it stays under 1 just above the plasmon, is looked for only where the plasmon lies under 5 eV.", "Between 0.5 and 5 eV, a small sphere of it in water absorbs with its most prominent peak at 2.81 eV, where its cross-section for each volume is 29 μm² per μm³ and ε is −0.53 + 8.0i for the polarisation that absorbs most. By 5 eV that cross-section has risen further, to 51. The sphere's plasmon needs ε₁ near −3.5 and a small ε₂.", "From 0.36 eV to 0.57 eV the crystal is hyperbolic: ε₁ is negative for one polarisation and positive for another, and in both larger in size than ε₂. The loss matters least at 0.45 eV, where ε is −35 + 20i across c and 30 + 17i along c. Its lower end is set by the positive ε₁, and just beyond it ε is 19 + 21i along c. Its upper end is set by the negative ε₁, and just beyond it ε is −9.4 + 10i across c.", "The remaining notes are on the crystal's structure and ground state.", "The crystal lies 12 meV per atom above another structure of this formula, one built by analogy with a form of ErCuGe, in space group P6_3mc."]}, "run_times": {"this_property": ["Our DFT code, r²SCAN single point with independent-particle optics (6 atoms, 726 k-points, 43 empty bands): 6.4 min on 4 vCPUs (AMD EPYC)."]}}